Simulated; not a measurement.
{"formula": "Ba3SbN", "space_group": "P6_3/mmc", "property": "point defect", "of": {"defect": "S on N's site"}, "method": {"name": "r²SCAN+rVV10 supercell at one k-point, searched from several starting structures in PBEsol, relaxed in VASP, given its energies by single points in our DFT code, corrected for its size, and set against HSE06's band edges", "program": "VASP 6.6.1 for the supercells' structures, with our DFT code for their energies, our DFT code for the band edges and the permittivity, and pydefect 0.10.1 for the correction", "known_error": "Twenty donors' levels were 0.15 eV from measured ones on average, but the seven deeper than 0.1 eV were 0.4 off and the worst 1.4; formation energies were 0.5 eV off for Schottky and Frenkel pairs, nearly all in halides, and a like calculation of neutral oxygen vacancies was 0.8 eV off. All those tests but the oxygen vacancies' had VASP's energies for the supercells, and not our DFT code's. The cells weren't relaxed again in our DFT code, which would usually change the energies only slightly."}, "notes": ["Charges from +1 to −1 were calculated, in a supercell of 50 atoms whose images lie 10.0 Å apart. There, at one mean-value k-point, away from Γ, VASP relaxed ten defect structures with PBEsol, and then, with r²SCAN+rVV10, the best at each charge that the defect held. A relaxation stops, often at its first step in the second functional, once it is predicted to gain under 4 meV more in the first or 8 meV in the second, and that gain is counted. One that runs out of steps may have up to 50 meV left. The size correction (after Kumagai and Oba) uses a static permittivity of 25 to 49 by axis.", "Only the nearest neighbours are listed, so longer bonds may be left out.", "The remaining notes are on the crystal's structure and ground state.", "Without spin–orbit coupling, a narrow gap in r²SCAN+rVV10 of a compound of Sb, Te, Hg or Tl can be too wide as well as too narrow."], "caution": "Some of these results are doubtful; see the notes after them.", "values": {"host_band_gap_eV": 1.43, "stable_charges": [1, 0], "further_charges_may_be_stable": true, "transition_levels": [{"charges": "+1/0", "above_valence_band_eV": 1.43, "below_conduction_band_eV": 0.01, "kind": "shallow donor"}], "formation_energy_with_fermi_level_at_valence_band_top_eV": {"+1": -0.29, "0": 1.14}, "formation_energy_with_fermi_level_in_mid_gap_eV": 0.43, "growth_for_these_energies": {"favours_the_defect": "most", "chemical_potentials_from_elements_at_0_K_eV": {"S": -4.9, "N": -2.3}, "in_equilibrium_with": ["elemental Ba", "solid Ba₅Sb₃ from the Materials Project", "solid BaS from the Materials Project"]}}, "structure": {"cell": {"a": 7.529, "c": 6.627}, "sites": [["Ba", "6h", 0.8396, 0.6792, 0.25], ["Sb", "2c", "1/3", "2/3", 0.25], ["N", "2a", 0, 0, 0]], "relaxed_in": "r²SCAN+rVV10", "starting_structure": "a calculated one from the Materials Project"}, "ground_state": {"method": "r²SCAN+rVV10", "program": "our DFT code", "energy_above_hull_meV_per_atom": 0, "magnetic_order": "none"}, "notes_on_the_results": {"notes": ["Aligned by the mean electrostatic potential, HSE06's valence-band top lies 0.28 eV below r²SCAN+rVV10's, and its conduction-band bottom 0.24 eV above r²SCAN+rVV10's, whose gap is 0.92 eV with the supercell's settings. These values leave out spin–orbit coupling, which narrows the ground state's gap by 0.09 eV. Unless it is said below, a deep level stays put while those edges move, so its depth changes by that edge's shift.", "The formation energies and levels are from single points in our DFT code with r²SCAN+rVV10, at the same k-point, on the structures that VASP relaxed: the perfect cell's and the defect's at a charge of +1. The elements' energies are our DFT code's too, as the chemical potentials are. The structures, the spins, the orbitals that decide which states count and the band masses are VASP's. So are r²SCAN's own gap and band edges above.", "The level (+1/0) is shallow: no deeper state of its electron was found by a search that began in PBEsol, and a hydrogen-like model with a calculated band mass of 0.36 free-electron masses binds it by under 0.01 eV.", "At a charge of +1, it has 6 Ba at 2.96 Å and 2 N at 3.40 Å, where N had 6 Ba at 2.67 Å and 2 N at 3.31 Å.", "At a charge of −1 the extra electrons spread widely from each of the search's usual starting structures that settled in PBEsol, whose conduction band lies too low. So four distorted starting structures were relaxed again at a k-point where that band lies 0.32 eV higher. None gave a settled structure with those electrons localised in the gap. A DX centre isn't ruled out.", "N₂ is taken as no richer than at 1000 K and 1 bar, and all else is at 0 K. With the Fermi level less than 0.29 eV above the valence-band top its energy is below zero, so it would form until it had pushed the Fermi level back.", "The remaining notes are on the crystal's structure and ground state.", "Learned potentials relaxed some other structures of this formula and put them higher, and DFT didn't calculate them, so one may still be lower."]}, "run_times": {"this_property": ["Our DFT code, r²SCAN single point, 2 runs (10 atoms): 8 s (36 k-points) and 11 s (150 k-points) on 4 vCPUs.", "Our DFT code, r²SCAN single point with band energies, 2 runs (10 atoms, 36 k-points): 10 s (bands at 3 k-points) and 16 s (bands at 40 k-points) on 4 vCPUs (AMD EPYC).", "Our DFT code, HSE06 single point with band energies (10 atoms, 4×4×4 k-mesh, bands at 2 k-points): 89 s on 16 vCPUs (AMD EPYC).", "Our DFT code, r²SCAN single point with band energies (10 atoms, 80 k-points, bands at 4 k-points): 9 s on 4 vCPUs (AMD EPYC).", "Our DFT code, r²SCAN DFPT Γ-point phonons, permittivity and Born charges with their ground state (10 atoms, 80 k-points, 252-point k-mesh for the density and further k-points of its own for the field's response): 62 s on 16 vCPUs (AMD EPYC).", "pydefect, finite-size charge corrections, 9 runs: 2 to 3 s each on 4 vCPUs (AMD EPYC), summing to 19 s.", "Our DFT code, r²SCAN+rVV10 single point, 2 runs (50 atoms, 1 k-point): 17 s and 24 s (charged cell) on 4 vCPUs (Intel Xeon).", "Our DFT code, r²SCAN+rVV10 single point with band energies (10 atoms, 80 k-points, bands at 4 k-points): 8 s on 4 vCPUs (Intel Xeon).", "Its runs, timed or not, include those on the perfect crystal, and any on an element, but not those behind its hull of competing phases."]}}